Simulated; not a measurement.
{"formula": "La6BO6N3", "space_group": "Cmcm", "property": "surface energy and band edges", "of": {"face": "(1 0 0)", "termination": "La6BO6N3, with La6BO6N3 at 1.84 Å beneath it as cut"}, "method": {"name": "r²SCAN on a slab, with HSE06 for the band edges that are marked so", "program": "dft", "known_error": "In our tests on ten faces, ionisation energies were on average 0.4 eV off in HSE06 and 0.8 in r²SCAN, and up to 1.1 and 1.7 too low (MgO), and seven faces' affinities 0.3 and 0.4 eV off on average, and up to 0.9 and 1.2; the surface energy is untested."}, "notes": ["The band edges are the crystal's own, and leave out the face's states in the gap.", "The slab is bare and stoichiometric. A learned potential (PET-OMat) chose its cut and starting positions, from which r²SCAN relaxed it, with its middle held. A reconstruction may have been missed.", "The remaining notes are on the crystal's structure and ground state.", "The gap in r²SCAN is typically 20 to 30% too narrow, by our tests."], "caution": "Some of these results are doubtful; see the notes after them.", "values": {"surface_energy_J_per_m2": 1.38, "ionisation_energy_eV": 3.15, "electron_affinity_eV": 1.78, "ionisation_energy_hse06_eV": 3.56, "electron_affinity_hse06_eV": 1.54, "gap_at_face_eV": 0.78, "filled_surface_states_above_valence_top_eV": 0.45, "empty_surface_states_below_conduction_bottom_eV": 0.13, "tensile_surface_stress_averaged_over_directions_N_per_m": -0.1, "outer_atoms_move_out_from_slab_middle_A": {"N": -0.25, "B": -0.12, "O": {"least": -0.36, "greatest": 0.15}, "La": {"least": -0.25, "greatest": -0.04}}}, "structure": {"cell": {"a": 3.671, "b": 25.01, "c": 10.969}, "sites": [["La", "4c", 0, 0.0479, 0.25], ["La", "4c", 0, 0.8009, 0.25], ["La", "8f", 0, 0.1872, 0.0689], ["La", "8f", 0, 0.4322, 0.0659], ["B", "4c", 0, 0.6406, 0.25], ["O", "4a", 0, 0, 0], ["O", "4c", 0, 0.4873, 0.25], ["O", "8f", 0, 0.1235, 0.6069], ["O", "8f", 0, 0.2827, 0.0916], ["N", "4c", 0, 0.6993, 0.25], ["N", "8f", 0, 0.389, 0.6341]], "relaxed_in": "r²SCAN", "starting_structure": "a measured one from the Crystallography Open Database", "slab": {"atoms": 288, "thickness_A": 16.5, "surface_cell": {"a": 10.97, "b": 25.01, "gamma": 90.0}}}, "ground_state": {"method": "r²SCAN", "program": "dft", "energy_above_hull_meV_per_atom": 0, "magnetic_order": "none"}, "notes_on_the_results": {"notes": ["The surface stress isn't converged with thickness: a thinner slab gives -0.3 N/m.", "The cut breaks 13.1 La–O (2.35 to 2.65 Å) and 8.7 La–N (2.72 to 2.74 Å) bonds per nm², besides 1.5 La–B (2.96 Å) contacts, for the two new faces together."]}, "run_times": {"this_property": ["The learned potential PET-OMat, first guess at the structure, which DFT may not use (32 atoms): 9 s on 4 vCPUs (AMD EPYC).", "The learned potential PET-OMat, screening and relaxations of candidate slabs, 5 runs: from 13 s (at most 128 atoms) to 15 min (at most 128 atoms, 12 faces) on 16 vCPUs (AMD EPYC), summing to 26 min.", "r²SCAN relaxation in a fixed cell, 6 runs (cell with vacuum): from 21 s (32 atoms, 10 k-points, 7 steps) to 4.1 min (288 atoms, 2 k-points, 7 steps) on 16 vCPUs (AMD EPYC), summing to 10 min.", "r²SCAN single point, 9 runs: from 18 s (32 atoms, 28 k-points) to 6.0 min (288 atoms, 6 k-points, cell with vacuum) on 16 vCPUs (AMD EPYC), summing to 13 min.", "r²SCAN single point, 4 runs (32 atoms): from 25 s (8 k-points, cell with vacuum) to 37 s (30 k-points) on 4 vCPUs (AMD EPYC), summing to 2.1 min.", "r²SCAN single point with band energies, 4 runs: from 15 s (32 atoms, 60 k-points, bands at 1 k-point) to 12 min (288 atoms, 6 k-points, bands at 9 k-points, cell with vacuum) on 16 vCPUs (AMD EPYC), summing to 16 min.", "r²SCAN single point with band energies (32 atoms, 20 k-points, bands at 1 k-point): 23 s on 4 vCPUs (AMD EPYC).", "HSE06 single point with band energies (32 atoms, 60 k-points, bands at 2 k-points): 51 s on 32 vCPUs (AMD EPYC).", "HSE06 single point, 3 runs (cell with vacuum): from 48 s (32 atoms, 8 k-points) to 11 min (192 atoms, 2 k-points) on 16 vCPUs (AMD EPYC), summing to 17 min.", "Together these used 23 vCPU-hours.", "These runs were for 3 cuts of its faces together."]}}